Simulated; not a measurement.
{"formula": "MnCrN2", "space_group": "P6_3/mmc", "property": "plasma frequency and Fermi velocity", "method": {"name": "r²SCAN", "program": "The DFT code and BoltzTraP2 26.3.1", "known_error": "In our tests on 28 metals, its plasma frequencies missed the measured ones by 13% in the median and were mostly too high, most of all in the magnets Fe and FeSn, at 1.7 and 2.6 times the measured."}, "notes": ["BoltzTraP2 interpolated the bands from 636 irreducible k-points. The sums over the Fermi surface are at 300 K, without spin–orbit coupling, averaged over magnetic domains. The plasma frequency is Drude's, unscreened. All electrons are taken to have one mean free path λ, which isn't calculated. Correlations that make electrons heavier are left out.", "These are the figures of the magnetic order that is given, and can change much with that order.", "The remaining notes are on the crystal's structure and ground state.", "A non-collinear magnetic order, of which none was calculated, may be lower.", "r²SCAN can give a metal moments that are too large, or that the real one lacks, and can choose the wrong order."], "caution": "The crystal's structure or ground state is in some doubt; see the notes after the results.", "structure": {"cell": {"a": 2.815, "c": 10.374}, "sites": [["Mn", "2a", 0, 0, 0], ["Cr", "2b", 0, 0, 0.25], ["N", "4f", "1/3", "2/3", 0.1315]], "relaxed_in": "r²SCAN", "starting_structure": "a guess, made by putting other elements into another crystal's structure, and relaxing or resizing it with learned potentials"}, "values": {"plasma_frequency_eV": 2.31, "rms_fermi_velocity_1e5_m_per_s": 2.8, "resistivity_times_mean_free_path_1e-16_ohm_m2": 26.4, "lowest_plasma_frequency_eV": 2.06, "highest_plasma_frequency_eV": 2.43, "resistivity_times_mean_free_path_along_best_axis_1e-16_ohm_m2": 23.5, "resistivity_times_mean_free_path_along_worst_axis_1e-16_ohm_m2": 34.9}, "ground_state": {"method": "r²SCAN", "program": "dft", "energy_above_hull_meV_per_atom": 230, "magnetic_order": "antiferromagnetic"}, "notes_on_the_results": {"notes": ["The plasma frequency is 2.43 eV in the ab plane and 2.06 along c, with a root mean square of 2.31. On their own k-mesh, these sums have 0.23 states per eV and atom at the Fermi level.", "The resistivity times λ is 23.5 × 10⁻¹⁶ Ω m² in the ab plane and 34.9 along c, with a harmonic mean of 26.4.", "The remaining notes are on the crystal's structure and ground state.", "Another structure of this formula, one from the Materials Project in space group Pna2_1, lies 56 meV per atom below the crystal.", "In its magnetic order, a distortion strains the crystal by up to 1.8% and shifts atoms by up to 0.03 Å, which is averaged out in the structure that is given."]}, "run_times": {"this_property": ["r²SCAN single point with band energies, 5 runs (16 atoms, 648 k-points, spin-polarised): from 22 s (bands at 104 k-points) to 36 s (bands at 636 k-points) on 16 vCPUs (AMD EPYC), summing to 2.4 min.", "BoltzTraP2, band interpolation and Boltzmann transport, 3 runs (16 atoms, 10 bands): from 4 s (258 irreducible k-points) to 7 s (636 irreducible k-points) on 4 vCPUs (AMD EPYC), summing to 16 s.", "Together these used 39 vCPU-minutes."]}}